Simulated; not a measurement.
{"formula": "Mg2PdO4", "space_group": "Cmmm", "property": "dielectric response", "method": {"name": "r²SCAN perturbation theory, at 0 K", "program": "dft", "known_error": "In our tests against measurements, in r²SCAN, electronic permittivities under 5, in transition metals' compounds, were typically 10% off (4 crystals), and static ones under 20 were 4% off (85, mostly measured at room temperature)."}, "notes": ["The indices and the reflectance, at normal incidence, hold well below the gap and above the vibrations, and the polarisability is by Clausius and Mossotti's relation. A single permittivity is a mean over directions, and the single index and the reflectance follow from the mean electronic permittivity. The principal indices are listed lowest first, and the birefringence is their spread.", "Tensors have x along a and y in the plane of a and b, and a Born tensor is that of the atom at its site's listed position, with a row for each direction of the field. An element's sites are numbered in the structure's order.", "The listed frequencies are harmonic, at Γ and transverse, with each degenerate set given once. Stability away from Γ wasn't calculated.", "The remaining notes are on the crystal's structure and ground state.", "In our tests on compounds of Rh, Ir, Pd, Pt or Au with oxygen or a halogen, the gap in r²SCAN was typically 30 to 50% narrower than HSE06's, which may itself be too wide."], "caution": "Some of these results are doubtful; see the notes after them.", "values": {"static_permittivity": 8.79, "electronic_permittivity": 4.63, "ionic_permittivity": 4.16, "refractive_index": 2.15, "principal_refractive_indices": [1.845, 2.05, 2.506], "birefringence": 0.661, "reflectance_below_the_gap": 0.133, "electronic_polarisability_Å3_per_formula_unit": 9.9, "static_permittivity_tensor": [[6.91, 0, 0], [0, 7.64, 0], [0, 0, 11.8]], "electronic_permittivity_tensor": [[3.4, 0, 0], [0, 4.2, 0], [0, 0, 6.28]], "born_charges_e": [{"site": "Mg", "mean": 1.98, "tensor": [[2.02, -0.87, 0], [-1.3, 1.95, 0], [0, 0, 1.98]]}, {"site": "Pd", "mean": 2.55, "tensor": [[1.06, 0, 0], [0, 1.99, 0], [0, 0, 4.6]]}, {"site": "O1", "mean": -1.63, "tensor": [[-1.17, 0, 0], [0, -0.86, 0], [0, 0, -2.87]]}, {"site": "O2", "mean": -1.62, "tensor": [[-1.38, 0, 0], [0, -2.08, 0], [0, 0, -1.41]]}], "infrared_active_frequencies_cm-1": [169, 228, 303, 323, 416, 430, 433, 495, 539, 601, 608], "permittivity_that_each_adds": [0.21, 0.43, 0.08, 0.29, 0.74, 0.58, 0.44, 0.09, 0.98, 0.24, 0.09], "other_optical_frequencies_cm-1": [249, 334, 340, 523, 526, 533, 576], "highest_polar_longitudinal_frequency_cm-1": 681}, "structure": {"cell": {"a": 5.951, "b": 8.487, "c": 3.001}, "sites": [["Mg", "4e", 0.25, 0.25, 0], ["Pd", "2c", 0.5, 0, 0.5], ["O", "4g", 0.2777, 0, 0], ["O", "4j", 0, 0.2635, 0.5]], "relaxed_in": "r²SCAN", "starting_structure": "a guess, made by putting other elements into another crystal's structure, and relaxing or resizing it with learned potentials"}, "ground_state": {"method": "r²SCAN", "program": "dft", "energy_above_hull_meV_per_atom": 0, "magnetic_order": "none"}, "notes_on_the_results": {"notes": ["The k-mesh may be coarse for the vibrations. It wasn't refined further, since a small error in their forces would change the static permittivity by under 4%.", "Of the 4.16 that the ions add to the mean permittivity, 0.98 comes from the vibration at 539 cm⁻¹ (kinetic energy 77% O and 23% Pd), 0.74 from that at 416 cm⁻¹ (84% Mg and 15% O) and 0.58 from that at 430 cm⁻¹ (74% O and 25% Mg). The lowest vibration that adds 0.1 or more is at 169 cm⁻¹ (69% Mg and 22% Pd), and adds 0.21. The polar vibrations' mean frequency, weighted by what each adds and taken over inverse squares, is 352 cm⁻¹.", "The lowest optical vibration's kinetic energy is 69% Mg and 22% Pd, and the highest one's 74% O and 24% Pd.", "The structure's symmetry forbids piezoelectricity."]}, "run_times": {"this_property": ["r²SCAN DFPT Γ-point phonons, permittivity and Born charges with their ground state (7 atoms, 224 k-points, further k-points of its own for the field's response): 25 s on 16 vCPUs (Intel Xeon)."]}}